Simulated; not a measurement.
{"formula": "ZrS2", "space_group": "P-3m1", "property": "point defect", "of": {"defect": "O on S's site"}, "method": {"name": "HSE06 supercell at one k-point, with the atoms held where r²SCAN+rVV10 left them after a search in PBEsol, and corrected for its size", "program": "VASP 6.6.1, with our DFT code for the band gap and the permittivities, and pydefect 0.10.1 for the correction"}, "notes": ["Charges from +2 to −2 were calculated, in a supercell of 54 atoms whose images lie 11.0 Å apart. There, at one mean-value k-point, away from Γ, VASP relaxed 16 defect structures with PBEsol, and then, with r²SCAN+rVV10, the best at each charge that the defect held. A relaxation stops, often at its first step in the second functional, once it is predicted to gain under 4 meV more in the first or 8 meV in the second, and that gain is counted. One that runs out of steps may have up to 50 meV left. The size correction (after Kumagai and Oba) uses a static permittivity of 6 to 43 by axis.", "VASP then ran HSE06 on one of the defect's structures and on the perfect cell, with the atoms held. Those are the states that were stable in r²SCAN or might become so, and the hybrid hasn't tested any other charge. The valence-band top is the perfect cell's highest level, moved by r²SCAN's step from its k-point to the true top, and the gap of 1.7 eV is HSE06's by our DFT code.", "An electron that might trap itself beside it wasn't sought. Only the nearest neighbours are listed, so longer bonds may be left out.", "The remaining notes are on the crystal's structure and ground state.", "A crystal with this formula and space group has been made, but this one began from another, predicted structure, and needn't have the same arrangement of atoms.", "The gap in r²SCAN+rVV10 is typically 20 to 30% too narrow, by our tests."], "structure": {"cell": {"a": 3.674, "c": 5.862}, "sites": [["Zr", "1a", 0, 0, 0], ["S", "2d", "1/3", "2/3", 0.2461]], "relaxed_in": "r²SCAN+rVV10", "starting_structure": "a guess, made by putting other elements into another crystal's structure, and relaxing or resizing it with learned potentials"}, "values": {"host_band_gap_eV": 1.68, "stable_charges": [0], "transition_levels": []}, "ground_state": {"method": "r²SCAN+rVV10", "program": "our DFT code", "energy_above_hull_meV_per_atom": 0, "magnetic_order": "none"}, "notes_on_the_results": {"notes": ["The defect is neutral at every Fermi level, with no level found in the gap. No positive state was found to be stable in the gap. No negative state was found to be stable in the gap.", "Counting from the valence-band top, the study from r²SCAN+rVV10's energies, in the same gap, has no level in the gap.", "At a charge of 0, it has 3 Zr at 2.12 Å, where S had 3 Zr at 2.57 Å, and lies 0.7 Å off the site.", "The remaining notes are on the crystal's structure and ground state.", "The crystal's relaxation began in space group P-3m1 with 9 atoms in the primitive cell, and ended within 0.03 Å of a smaller cell in that group."], "on_the_method": {"known_error": "This sort of defect wasn't checked systematically, but donors' levels deeper than 0.1 eV were 0.3 eV from measured ones on average, and anion vacancies' 0.5 eV."}}, "run_times": {"this_property": ["Our DFT code, r²SCAN single point, 2 runs (3 atoms): 3 s (144 k-points) and 4 s (700 k-points) on 4 vCPUs (AMD EPYC).", "Our DFT code, r²SCAN single point with band energies, 2 runs (3 atoms, 144 k-points): 4 s (bands at 41 k-points) and 6 s (bands at 127 k-points) on 4 vCPUs (AMD EPYC).", "Our DFT code, HSE06 single point with band energies (3 atoms, 288 k-points, bands at 3 k-points): 15 s on 16 vCPUs (Intel Xeon).", "Our DFT code, r²SCAN single point with band energies (3 atoms, 288 k-points, bands at 4 k-points): 4 s on 4 vCPUs (Intel Xeon).", "Our DFT code, r²SCAN DFPT Γ-point phonons, permittivity and Born charges with their ground state (3 atoms, 288 k-points, further k-points of its own for the field's response): 17 s on 4 vCPUs (Intel Xeon).", "pydefect, finite-size charge corrections, 16 runs: 2 to 4 s each on 4 vCPUs, summing to 40 s.", "Its runs, timed or not, include those on the perfect crystal, and the semilocal search for the defect's structures."]}}